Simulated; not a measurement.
{"material": "amorphous Si₅₉Al₂₅La₁₆ oxynitride with 27% N", "nominal_atomic_percent": {"Al": 9.68, "La": 6.2, "N": 16.54, "O": 44.72, "Si": 22.85}, "how_its_cells_were_made": "The learned potential PET-MAD-S 1.6 cooled 6 melts of about 100 atoms (starting temperature 3700 to 4300 K) at 82 to 94 K/ps, with its pressure corrected to DFT's, to 45% of their starting temperature, and then to 300 K in a few ps. VASP, in r²SCAN+rVV10 without spin, then relaxed each glass's atoms and volume at 0 K. Springs kept the hot anions from pairing. So fast a quench leaves more disorder than a real glass has, and the composition may really crystallise or unmix.", "cell": "Number 4 of 6. One cell's values scatter about the glass's.", "atoms_in_the_cell": {"Al": 10, "La": 7, "N": 17, "O": 46, "Si": 23}, "structure": {"method": "A learned potential's quench, last relaxed in r²SCAN+rVV10 by our DFT code.", "cubic_cell_side_angstrom": 10.879, "positions_angstrom": {"Al": [[7.69, 0.09, 4.8], [9.75, 1.23, 8.76], [4.94, 4.63, 5.31], [2.82, 10.32, 0.55], [9.54, 0.61, 1.26], [5.33, 1.5, 6.32], [1.88, 7.17, 10.85], [7.51, 2.69, 10.56], [2.4, 2.56, 4.83], [7.07, 4.99, 1.54]], "La": [[4.05, 3.57, 1.83], [10.35, 9.23, 9.8], [9.77, 5.3, 10.33], [1.12, 5.54, 7.01], [5.08, 4.69, 8.82], [7.9, 8.71, 2.35], [4.06, 8.81, 8.5]], "N": [[6.73, 0.04, 1.71], [1.4, 5.97, 9.53], [3.59, 3.99, 4.28], [2.62, 1.47, 3.38], [9.11, 9.91, 5.45], [4.58, 0.26, 5.0], [7.52, 1.77, 4.05], [2.23, 1.21, 0.7], [6.62, 0.04, 6.53], [4.53, 10.64, 10.49], [5.92, 3.18, 5.79], [2.6, 3.81, 8.19], [8.13, 6.24, 2.26], [2.29, 1.64, 6.38], [10.55, 0.82, 10.35], [4.47, 1.58, 8.07], [4.97, 8.49, 6.28]], "O": [[8.9, 10.62, 8.35], [1.79, 5.06, 2.6], [0.9, 3.34, 10.34], [5.51, 5.73, 1.11], [5.69, 2.47, 10.43], [8.5, 2.86, 6.41], [0.35, 6.71, 0.95], [3.35, 7.19, 0.89], [5.13, 1.67, 2.73], [10.72, 9.14, 3.55], [0.97, 10.15, 7.03], [10.43, 5.9, 3.5], [0.28, 0.65, 4.87], [8.7, 2.59, 9.12], [8.45, 7.2, 9.65], [8.24, 1.88, 1.1], [6.72, 0.64, 9.19], [1.93, 8.99, 10.48], [5.69, 8.49, 1.0], [4.09, 10.28, 2.15], [2.12, 9.23, 4.84], [5.84, 6.12, 4.85], [0.07, 7.89, 5.96], [6.82, 9.03, 8.55], [7.76, 4.39, 0.03], [2.0, 1.26, 9.03], [7.15, 4.3, 8.26], [1.7, 7.56, 2.84], [10.87, 1.36, 2.22], [8.66, 7.22, 4.77], [6.64, 9.56, 4.28], [8.22, 4.51, 4.47], [9.39, 9.71, 0.78], [2.1, 6.25, 5.07], [10.66, 1.6, 7.37], [6.63, 6.72, 7.46], [6.51, 3.42, 2.13], [8.9, 8.0, 7.33], [9.0, 10.86, 3.08], [1.68, 10.12, 2.2], [1.14, 3.83, 4.94], [4.41, 5.72, 6.78], [4.96, 7.06, 9.74], [2.23, 7.94, 7.36], [3.37, 4.38, 10.66], [9.8, 4.71, 7.98]], "Si": [[5.49, 6.89, 6.22], [10.09, 10.49, 4.22], [8.78, 5.88, 3.75], [1.44, 9.01, 3.39], [1.14, 1.67, 10.36], [7.66, 7.62, 8.31], [5.2, 1.13, 9.57], [0.74, 6.32, 2.49], [1.43, 8.78, 6.26], [4.89, 7.09, 0.49], [4.12, 0.61, 3.42], [6.88, 1.71, 2.41], [7.5, 3.13, 5.1], [2.17, 4.91, 4.23], [5.56, 9.83, 5.49], [2.82, 2.14, 7.91], [8.54, 3.69, 7.8], [0.81, 0.82, 6.43], [9.35, 8.29, 5.8], [1.52, 0.98, 2.23], [7.31, 10.53, 8.05], [5.43, 10.18, 1.07], [2.07, 4.4, 9.71]]}}, "density": {"method": "The volume that VASP's r²SCAN+rVV10 gave after the learned potential's quench.", "known_error": "It was 4% from the measured density (root mean square) in 45 oxide glasses and dense films.", "g_per_cm3": 3.69}, "thermal_conductivity": {"method": "Calculated by the harmonic theory of Allen and Feldman, in r²SCAN+rVV10 without spin, by our plane-wave PAW DFT code. That relaxed the cell's atoms again at its volume, to 0.003 eV/Å, and found its force constants by perturbation theory, at 500 eV and Γ. They were interpolated to 4×4×4 wavevectors, with the long-ranged forces of the Born charges. A mode's diffusivity sums its couplings to the others by the heat flux, and we gave that sum's delta function a Gaussian's standard deviation of 1.5 meV, which is four spacings of the lower half of the modes. The modes have Bose–Einstein statistics, and the structure is frozen at every temperature. Anharmonicity, the long free paths of sound waves, any electrons' heat and a film's interfaces are left out.", "known_error": "It usually reads low, and it failed its check on films. For about 55 bulk oxide glasses at room temperature, it gave a median 0.8 of the measured value, and 0.65 to 1.1 for eight in ten. About a quarter of those were measured as diffusivities, which we multiplied by our own heat capacities. For 19 oxide and nitride films the median was 0.8 too, but that range was 0.5 to 1.6, and it predicted the changes between one laboratory's films no better than assuming none. In–Zn and In–Ga–Zn oxides read 0.45 to 0.75, and no oxide of Hf or Zr could be checked. Other temperatures are nearly unchecked, and the cold values can be much lower still, as Si₃N₄'s was at 100 K.", "at_300_k_w_per_m_k": 0.911, "along_x_y_and_z_at_300_k_w_per_m_k": [0.853, 0.991, 0.888], "by_temperature_w_per_m_k": {"100 K": 0.396, "150 K": 0.588, "200 K": 0.729, "250 K": 0.833, "300 K": 0.911, "400 K": 1.01, "500 K": 1.08, "600 K": 1.12}}, "dielectric_response": {"method": "Perturbation theory in r²SCAN+rVV10 by our DFT code, on a shifted 2×2×2 mesh, with the ions' part from the harmonic modes at Γ. One soft mode can dominate that part in a cell.", "known_error": "These weren't themselves checked against measurements. In 356 oxide cells both constants were a median 2% above those of a method in VASP, whose static constant erred by about 25% against measured oxides. That one was 1.6 to 1.8 times too high for five of nine films with much La or Zr, and only 0.4 to 0.6 of the four highest measured constants, those of Nb₂O₅, SrTa₂O₆, LaLuO₃ and a bismuth borate.", "electronic_dielectric_constant": 3.3, "static_dielectric_constant": 11.5, "mean_born_charges_e": {"Al": 2.7, "La": 4.01, "N": -2.29, "O": -1.97, "Si": 3.23}}, "run_times": ["r²SCAN+rVV10 relaxation, perturbation theory with a field and Allen–Feldman sums in our DFT code (103 atoms): 426 s on 16 vCPUs (AMD EPYC)."]}